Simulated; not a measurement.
{"formula": "AuIn3O6", "space_group": "P-1", "property": "band gap", "method": {"name": "HSE06, without phonons or spin–orbit coupling, but for the values that name the coupling", "program": "dft", "known_error": "In our one test on a compound with trivalent Cu, Ag or Au, the mixed-valent AgO, HSE06's gap was a few tenths of an eV narrower than the measured one, though it often overstates other metals' gaps between d levels."}, "notes": ["If this gap lies between the filled and the empty d levels of Au, excitations within that shell can absorb light far below it.", "The change that spin–orbit coupling makes to the gap is from HSE06 made self-consistent with it.", "Coordinates of k are in the reciprocal axes of the conventional cell."], "structure": {"cell": {"a": 3.348, "b": 5.414, "c": 6.964, "alpha": 88.53, "beta": 78.33, "gamma": 89.06}, "sites": [["Au", "1a", 0, 0, 0], ["In", "1b", 0, 0, 0.5], ["In", "2i", 0.3833, 0.5277, 0.7626], ["O", "2i", 0.1162, 0.1949, 0.2223], ["O", "2i", 0.1775, 0.6717, 0.0938], ["O", "2i", 0.4715, 0.255, 0.5409]], "relaxed_in": "r²SCAN", "starting_structure": "a calculated one, made by putting other elements into a structure from the Materials Project or the Crystallography Open Database and relaxing it with the learned potential PET-OMat"}, "values": {"band_gap_eV": 2.58, "gap_type": "indirect", "valence_top_at": "zone-boundary point k = (0.5, 0, 0)", "conduction_bottom_at": "Γ", "least_direct_gap_eV": 2.94, "least_direct_gap_at": "Γ", "band_gap_with_spin_orbit_eV": 2.57, "least_direct_gap_with_spin_orbit_eV": 2.93}, "ground_state": {"method": "r²SCAN", "program": "dft", "energy_above_hull_meV_per_atom": 31, "band_gap_eV": 1.66, "band_gap_with_spin_orbit_eV": 1.64, "magnetic_order": "none"}, "notes_on_the_results": {"notes": ["In hindsight, the test on AgO probably shows no error of HSE06's."]}, "run_times": {"this_property": ["HSE06 single point with band energies (10 atoms, 84 k-points, bands at 8 k-points): 15 s on 16 vCPUs (AMD EPYC).", "HSE06 single point (10 atoms, 36 k-points): 9 s on 16 vCPUs (Intel Xeon).", "HSE06+SOC single point (10 atoms, 36 k-points): 38 s on 16 vCPUs (AMD EPYC).", "Together these used 17 vCPU-minutes."]}}